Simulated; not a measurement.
{"formula": "LaIr3Ge2", "space_group": "P6/mmm", "property": "phonon-limited electrical resistivity", "method": {"name": "An attempt at harmonic phonons and their coupling to the electrons by linear response in PBEsol, with spin–orbit coupling, and then at the Boltzmann equation, whose result our own script scales to the converged plasma energy", "program": "dft"}, "notes": ["The second relaxation has no spin–orbit coupling.", "It's in PBEsol since we don't run r²SCAN's linear response with spin–orbit coupling."], "caution": "Some of these results are doubtful; see the notes after them.", "structure": {"cell": {"a": 5.685, "c": 3.794}, "sites": [["La", "1a", 0, 0, 0], ["Ir", "3g", 0.5, 0, 0.5], ["Ge", "2c", "1/3", "2/3", 0]], "relaxed_in": "r²SCAN", "starting_structure": "a calculated one from the Materials Project"}, "values": {"resistivity_300K_microohm_cm": null}, "ground_state": {"method": "r²SCAN", "program": "dft", "energy_above_hull_meV_per_atom": 9, "magnetic_order": "none"}, "notes_on_the_results": {"notes": ["Those differ slightly, which adds to the error of any difference between the runs, and can by itself fail a check.", "No value is given. Its phonons are real at the calculated wavevectors but come out imaginary between them, as they do in a crystal that is nearly unstable, or on a mesh that is too coarse. There were 3 runs, in which the phonons' mesh, the k-points and the Fermi surface's mesh stood for supercells of the following widths. At 11, 34 and 90 Å, some phonons came out imaginary between the calculated wavevectors, and λ was 0.48. At 15, 30 and 91 Å, some phonons came out imaginary between the calculated wavevectors. At 17, 34 and 101 Å, some phonons came out imaginary between the calculated wavevectors, and λ was 0.45. No larger mesh was tried, by our limits on a calculation's memory and time.", "The run's numbers follow all the same. They may be far off.", "The DFT code relaxed the crystal again in PBEsol, where its volume is 1.7% smaller. Linear response gave its harmonic phonons and their coupling to the electrons, with spin–orbit coupling, on a mesh that stands for a supercell 17 Å wide. The electrons' smearing of 0.4 eV, with which the phonons were calculated, can hide a weak charge-density wave. For the sums over the Fermi surface, the phonons and their coupling were interpolated onto a much denser mesh.", "By the Boltzmann equation, phonons give a perfect crystal 31.4 μΩ cm at 300 K, as the inverse of its mean conductivity. It is 82.6 in the plane of a and b, and 14.0 along c.", "Carriers, in PBEsol: a plasma energy of 4.20 eV, 0.31 states per eV per atom at the Fermi level, and a root mean square speed of 0.62 × 10⁶ m/s. The plasma energy is a root mean square over directions. It is 2.62 in the plane of a and b, and 6.25 along c.", "Scattering: λ = 0.45, and λ_tr = 0.57 with each collision counted by how much it turns the current. Half of λ_tr comes from phonons under 7.7 meV. The lifetime, by Drude's formula, is 8.85 fs.", "In μΩ cm, the resistivity is 1207 λ_tr over the square of the plasma energy in eV, times 0.98 for how fully 300 K excites the phonons, and times 0.81 for the rest: the current favours the states that scatter least, and the bands change within kT of the Fermi level. With only the temperature and the phonons' excitation changed, as in Ziman's formula, it rises by 0.344% per K at 300 K, and falls to 6.74 μΩ cm at 77 K, where that formula errs high. Half of the resistivity at 77 K comes from phonons under 7.2 meV.", "The mean free path, weighted by the current, is 6.45 nm. A square wire 8 nm wide along c, the best of three directions at right angles, would have 18.4 μΩ cm, if its walls scatter every electron diffusely. Wires in other directions may differ: in our two tests on cubic metals, they gave up to 7% more in NiAl, and about twice as much in ReO₃.", "By Drude's formula, the resistivity is scaled from the plasma energy on the Fermi surface's mesh to the converged one. The mean free path isn't scaled, and its change with the mesh isn't given. With an eighth of the points on the mesh for the Fermi surface, the resistivity comes out within 1%, and the wire's differs by under 1%. The full mesh's density of states is within 3% of the converged one. These numbers are from the run at 17, 34 and 101 Å. At q = (0.5, 0, 0.5) in the reciprocal axes of the cell that is given, where a distortion would double the primitive cell, the phonons are merely interpolated, so an instability there could be missed. The usual correction of the interpolated phonons, from a finer mesh of k-points, couldn't be had, so they are interpolated plainly, which can put λ a fifth or more off."], "on_the_method": {"known_error": "In our tests on 16 heavy metals it gave 0.6 to 1.3 times the measured resistivities, and typically 0.85 times. Those runs had passed the checks that this one failed."}}, "run_times": {"this_property": ["PBEsol single point, 2 runs (6 atoms): 6 s (96 k-points) and 11 s (1,053 k-points) on 4 vCPUs (AMD EPYC).", "PBEsol relaxation (6 atoms, 490 k-points, 5 steps): 11 s on 4 vCPUs (AMD EPYC).", "PBEsol+SOC DFPT electron–phonon coupling with its ground state, Boltzmann resistivity and Eliashberg equations (6 atoms, 324 k-points, 12-point q-mesh, 6,144-point fine k- and q-mesh): 1.8 h on 60 vCPUs (Intel Xeon).", "PBEsol+SOC DFPT electron–phonon coupling with its ground state, Boltzmann resistivity and Eliashberg equations, stopped early after an imaginary phonon (6 atoms, 288 k-points, 36-point q-mesh): 5.6 h on 60 vCPUs (Intel Xeon).", "PBEsol+SOC DFPT electron–phonon coupling with its ground state, Boltzmann resistivity and Eliashberg equations (6 atoms, 360 k-points, 45-point q-mesh, 9,720-point fine k- and q-mesh): 19 min on 60 vCPUs (Intel Xeon).", "Together these used 461 vCPU-hours."]}}